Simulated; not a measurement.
{"formula": "FrMn4O8", "space_group": "C2/m", "property": "effective masses", "method": {"name": "r²SCAN+U without spin–orbit coupling or phonons, as the bare bands' conductivity masses, averaged over each edge's carriers at 300 K", "program": "The DFT code and BoltzTraP2 26.3.1", "known_error": "We have no test on magnets, whose masses depend strongly on the functional and the U."}, "notes": ["A carrier's mass is the harmonic mean over directions.", "The distance to the next band is the least at one k-point, among the states within 0.1 eV of the edge.", "A density-of-states mass is that of one band with both spins which would hold as many carriers.", "Spin–orbit coupling on its heavy atoms can change the masses markedly.", "The moments are held in their order, which a real crystal may have lost at 300 K. Another order, even of nearly the same energy, can halve or double a heavy mass.", "Values are capped at 50 mₑ. A heavier mass is only rough, and the interpolation's noise can make it far too light.", "These masses can depend strongly on the U, and with the same U two codes differed by a quarter in one of our tests. Real carriers in such a crystal may hop as small polarons, which are left out.", "Coordinates of k are in the reciprocal axes of the conventional cell.", "The remaining notes are on the crystal's structure and ground state.", "Nearly all the compounds of Fr from which the hull is built are copies of like elements' compounds, so a missing competing phase is likelier than usual.", "In our tests on oxides, the gap in r²SCAN with a U missed measured ones by 0.5 eV on average, and was about as often too wide as too narrow.", "r²SCAN+U can choose the wrong magnetic order, or give one to a crystal that really has none."], "caution": "Some of these results are doubtful; see the notes after them.", "structure": {"cell": {"a": 9.902, "b": 5.846, "c": 8.167, "beta": 114.57}, "sites": [["Fr", "2a", 0, 0, 0], ["Mn", "2c", 0, 0, 0.5], ["Mn", "2d", 0, 0.5, 0.5], ["Mn", "4f", 0.25, 0.25, 0.5], ["O", "4i", 0.2135, 0, 0.632], ["O", "4i", 0.2894, 0, 0.3734], ["O", "8j", 0.0426, 0.2338, 0.3671]], "relaxed_in": "r²SCAN+U (U = 1.7 eV on Mn)", "starting_structure": "a guess, made by putting other elements into another crystal's structure, with its cell estimated from like compounds, by learned potentials and a fit to DFT's volumes"}, "values": {"electron_mass_mₑ": 2.8, "electron_masses_by_direction_mₑ": {"along a": 1.4, "along b": 2.8, "normal to the ab plane": "over 50"}, "electron_density_of_states_mass_mₑ": 6.7, "effective_density_of_conduction_states_at_300_K_per_cm3": 4.4e+20, "conduction_bottom_at": "near k = (0.45, 0.43, 0.07)", "distance_to_the_next_conduction_band_of_its_spin_eV": 0.04, "distance_to_the_conduction_bottom_of_the_other_spin_eV": 0.17, "hole_mass_mₑ": 1.5, "hole_masses_by_direction_mₑ": {"along b": 0.98, "along a": 1.1, "normal to the ab plane": 14}, "hole_density_of_states_mass_mₑ": 1.2, "effective_density_of_valence_states_at_300_K_per_cm3": 3.3e+19, "valence_top_at": "zone-boundary point k = (1, 0, −0.5)", "distance_to_the_next_valence_band_of_its_spin_eV": 2.27, "distance_to_the_valence_top_of_the_other_spin_eV": 2.12}, "ground_state": {"method": "r²SCAN+U", "program": "dft", "energy_above_hull_meV_per_atom": 6, "magnetic_order": "ferrimagnetic", "kind_of_order_is_decided_in_this_method": false}, "notes_on_the_results": {"notes": ["Electrons, whose edge lies at a point near k = (0.45, 0.43, 0.07): 1.44 mₑ along a, 2.75 along b and 1000 normal to the ab plane, with a harmonic mean of 2.83. Their density-of-states mass, that of one band with both spins which would hold as many carriers as all their valleys do, is 6.74 mₑ. At the edge's own wavevector, the next band of its spin lies 0.14 eV higher. Among the states within 0.1 eV of the edge, that vertical distance falls to about 0.04 eV. The other spin's edge lies about 0.17 eV higher.", "The gap of these bands, 0.27 eV, is well under HSE06's, 1.38, but HSE06 can overstate the gaps of such compounds, so either may be the nearer.", "The real crystal may be a metal, without these band edges.", "The remaining notes are on the crystal's structure and ground state.", "The magnetic order is undecided, since the lowest states are too close to rank with confidence."]}, "run_times": {"this_property": ["r²SCAN+U single point with band energies, 6 runs (13 atoms, 192 k-points, spin-polarised): from 29 s (bands at 72 k-points) to 1.8 min (bands at 298 k-points) on 16 vCPUs (Intel Xeon), summing to 7.2 min.", "BoltzTraP2, band interpolation and Boltzmann transport (13 atoms, 4 bands, 602 irreducible k-points): 7 s on 4 vCPUs (Intel Xeon).", "Together these used 1.9 vCPU-hours."]}}